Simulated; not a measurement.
{"formula": "Sn2Se3S", "space_group": "Pm", "property": "piezoelectric response", "method": {"name": "r²SCAN+rVV10, from the Berry phases and stresses of strained cells, the Born charges and the vibrations at Γ, at 0 K, with the response to a field in r²SCAN", "program": "dft", "known_error": "In our tests of r²SCAN on three crystals like wurtzite, d₃₃ was 2 to 20% from the measured one, and a soft crystal's coefficients, or those whose electrons' and atoms' parts largely cancel, can be much further off."}, "notes": ["The coefficients are the independent ones of one domain, in Voigt's notation, with x along a and y in the plane of a and b. e is for a held strain, and d for a free crystal. Both change sign in the inverted crystal.", "The values leave out spin–orbit coupling."], "caution": "Some of these results are doubtful; see the notes after them.", "structure": {"cell": {"a": 6.179, "b": 3.786, "c": 6.551, "beta": 89.97}, "sites": [["Sn", "1a", 0, 0, 0], ["Sn", "1b", 0.0035, 0.5, 0.4957], ["Se", "1a", 0.2595, 0, 0.3298], ["Se", "1a", 0.7449, 0, 0.6635], ["Se", "1b", 0.2568, 0.5, 0.8321], ["S", "1b", 0.7692, 0.5, 0.1662]], "relaxed_in": "r²SCAN+rVV10", "starting_structure": "a calculated one from the Open Quantum Materials Database"}, "values": {"largest_longitudinal_e_C_per_m2": 0.08, "largest_longitudinal_d_pC_per_N": 1.7, "largest_shear_d_pC_per_N": 3.1, "size_of_hydrostatic_d_pC_per_N": 0.8, "largest_longitudinal_g_mV_m_per_N": 16.4, "largest_thickness_coupling_k2_percent": 0.0, "largest_shear_thickness_coupling_k2_percent": 0.1, "largest_clamped_film_e31f_C_per_m2": 0.1, "largest_harvesting_figure_GPa": 0.06, "e_C_per_m2": {"e11": -0.03, "e12": 0.0, "e13": 0.0, "e15": 0.0, "e24": -0.08, "e26": -0.02, "e31": 0.0, "e32": -0.08, "e33": 0.07, "e35": -0.02}, "d_pC_per_N": {"d11": -1.0, "d12": 0.1, "d13": 0.1, "d15": 0.4, "d24": -1.9, "d26": -2.0, "d31": -0.1, "d32": -0.9, "d33": 0.8, "d35": -2.7}, "elastic_constants_GPa": {"C11": 27.5, "C12": 12.2, "C13": 12.4, "C22": 116, "C23": 31.6, "C33": 117, "C44": 42.4, "C55": 9.0, "C66": 9.0, "C15": 0.0, "C25": -0.9, "C35": 1.1, "C46": -1.0}}, "ground_state": {"method": "r²SCAN+rVV10", "program": "dft", "energy_above_hull_meV_per_atom": 6, "magnetic_order": "none"}, "notes_on_the_results": {"notes": ["The longitudinal e is largest in size along (x, y, z) = (0.14, 0.85, 0.51), at −0.08 C/m². Of that, 0.00 comes from the electrons with the atoms held, and −0.08 from the atoms' shifts, to which the vibration at 158 cm⁻¹ (48% Sn and 47% Se, by kinetic energy) gives −0.06.", "A plate's most nearly longitudinal thickness vibration has a coupling k² of under 0.1%, however the plate is cut. A shear thickness vibration's k² is up to 0.1%, with the normal along b. Its motion is along (x, y, z) = (−0.03, 0.00, 1.00), with an e of 0.08 C/m² in size and a stiffness at zero field of 42.4 GPa. The static permittivity along that normal is 20.0.", "In a film that its substrate holds in the plane, the transverse coefficient e₃₁,f, which is the charge on its faces for a stretch in the plane, is up to 0.10 C/m² in size, with the film's normal along (x, y, z) = (0.15, 0.86, 0.50). With that normal, e₃₁,f is +0.10 C/m² for a stretch along (x, y, z) = (−0.02, −0.50, 0.87), against +0.01 for one across that. Of the +0.10, +0.01 comes from the electrons with the atoms held, and +0.09 from the atoms' shifts, to which the vibration at 158 cm⁻¹ (48% Sn and 47% Se, by kinetic energy) gives +0.06. The harvesting figure e₃₁,f²/ε is up to 0.06 GPa, with the normal along (x, y, z) = (0.28, 0.83, 0.48), where the film's relative permittivity is 18.9.", "In size, the largest longitudinal d is 1.7 pC/N, along (x, y, z) = (−0.59, 0.00, 0.81). The largest voltage coefficient g of a plate with electrodes on its faces, which is d over the free crystal's permittivity, both along its normal, is 16.4 mV m/N, along (x, y, z) = (−0.98, 0.00, 0.19). The largest shear coefficient of any cut is 3.1 pC/N in size, with the field along (x, y, z) = (0.00, 0.46, 0.89), and the shear in a plane that contains the field. The hydrostatic coefficient, which is the polarisation that an equal pressure on all sides gives, is 0.8 pC/N in size.", "No total e here reaches 0.1 C/m², and two programs' values can differ by 0.02 C/m², so e and the figures that follow from it are rough.", "The remaining notes are on the crystal's structure and ground state.", "At its size, the gap in r²SCAN+rVV10 is typically 20 to 40% too narrow, by our tests, and can be under half the real one."]}, "run_times": {"this_property": ["r²SCAN+rVV10 finite-difference Γ-point phonons with their ground state (6 atoms, 144 k-points): 69 s on 16 vCPUs (Intel Xeon).", "r²SCAN DFPT permittivity and Born charges with their ground state (6 atoms, 144 k-points, further k-points of its own for the field's response): 33 s on 16 vCPUs (AMD EPYC).", "r²SCAN+rVV10 single point with Berry-phase polarisation, 5 runs (6 atoms, 270 k-points): 30 to 31 s each on 4 vCPUs (Intel Xeon), summing to 2.5 min.", "r²SCAN+rVV10 single point with Berry-phase polarisation, 4 runs (6 atoms, 270 k-points): 7 to 42 s each on 16 vCPUs, summing to 75 s.", "Together these used 57 vCPU-minutes."]}}